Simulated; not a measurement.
{"formula": "SrPdIn2", "space_group": "Cmcm", "property": "dilute substitutional solute", "of": {"solute": "Sc"}, "method": {"name": "r²SCAN supercell, relaxed in a fixed cell and corrected for its strain", "program": "dft", "known_error": "In pure non-magnetic metals, plain r²SCAN missed 22 measured heats of solution by 0.13 eV on average and up to 0.5, 32 changes of volume by 0.6 Å³ and up to 3.8, with transition metals' the worst, and 18 bindings with a vacancy by 0.07 eV and up to 0.2, and all three heats at saturation were 0.3 to 0.7 eV too high; no compound was checked."}, "notes": ["One atom of Sc took the place of one of Sr or In or Pd in a supercell of 48 atoms that repeats every 11.0 Å, and the atoms were relaxed in the fixed cell. Each of three unlike sites was calculated."], "structure": {"cell": {"a": 4.53, "b": 11.004, "c": 7.934}, "sites": [["Sr", "4c", 0, 0.0592, 0.25], ["Pd", "4c", 0, 0.78, 0.25], ["In", "8f", 0, 0.3461, 0.0548]], "relaxed_in": "r²SCAN", "starting_structure": "a calculated one from the Materials Project"}, "values": {"replaces": "Sr", "heat_of_solution_from_its_element_eV": -0.5, "chemical_potential_of_the_replaced_atom_for_that_heat_from_its_element_eV": -1.25, "replaces_at_saturation": "In", "heat_of_solution_at_saturation_eV": 0.63, "change_of_volume_Å3_per_solute_atom": -14.6}, "ground_state": {"method": "r²SCAN", "program": "dft", "energy_above_hull_meV_per_atom": 0, "magnetic_order": "none"}, "notes_on_the_results": {"notes": ["Its heat of solution on Sr is −0.50 eV, counted from hcp Sc (space group P6_3/mmc, ferromagnetic in r²SCAN, unlike the real metal; the moments lower that metal by about 40 meV per Sc atom), so dissolving it gives off heat. That is for the growth of the host that favours the solute most, with a chemical potential, counted from the element at 0 K, of −1.25 eV for Sr, in equilibrium with solid SrIn₂ from the Materials Project and solid Pd₂In₃ from the Materials Project. The heat would be −0.42 eV on In and 1.28 eV on Pd, in the growth that favours each. So those differences needn't be site preferences. The Sc prefers the site of Sr to that of In by 0.40 eV where the host is grown poorest in Sr or Pd, and the site of In to that of Sr by 0.56 eV where it is poorest in In. At saturation the heat on In is 0.63 eV, with chemical potentials, counted from the elements at 0 K, of −1.05 eV for Sc and −0.63 eV for In, in equilibrium with solid SrIn₂ from the Materials Project, solid ScPd₂In from the Materials Project and solid SrPdIn from the Materials Project. The higher the heat at saturation, the less dissolves.", "With the Sc on Sr, relaxing moves the nearest atoms: 3 Pd by 0.13 to 0.33 Å inwards; 10 In by 0.09 Å inwards on average. The Sc ends 0.06 Å off the site, and as nearest neighbours has 3 Pd at 2.80 to 3.15 Å and 10 In at 3.34 to 3.56 Å. By the cell's stress and the host's bulk modulus, each atom of Sc would shrink the crystal by 14.6 Å³, or 59% of a mean atom's volume. For the fixed cell's strain, 0.02 eV has been taken off its energy there. The Sc has next to no moment.", "On In the Sc would change the volume by +3.3 Å³, and has 3 Pd at 2.68 to 2.74 Å and 3 In at 3.08 to 3.13 Å. On Pd it would change the volume by +15.5 Å³, and has 6 In at 2.90 to 2.96 Å and 3 Sr at 3.23 to 3.44 Å.", "No site between the atoms was calculated. Each cell was relaxed again after the Sc had been pushed 0.3 Å off its place, so that no symmetry could hold it. That gained no more than 0.02 eV. A lower form may still have been missed. Zero-point motion and the entropy of vibrations are left out."]}, "run_times": {"this_property": ["Choice of a supercell: 3 s on 16 vCPUs (AMD EPYC).", "r²SCAN single point, 9 runs: from 27 s (8 atoms, 864 k-points) to 3.4 min (48 atoms, 144 k-points) on 16 vCPUs (AMD EPYC), summing to 12 min.", "r²SCAN relaxation in a fixed cell, 9 runs (48 atoms, 16 k-points): from 33 s (4 steps) to 72 s (5 steps) on 16 vCPUs (AMD EPYC), summing to 7.3 min.", "Together these used 5.1 vCPU-hours.", "Its runs, timed or not, include those on the perfect crystal, but not any shared ones behind its elements' energies and its competing phases."]}}